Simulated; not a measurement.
{"formula": "Ti3Zn3O", "space_group": "Fd-3m", "property": "orbital make-up of the electronic states", "method": {"name": "r²SCAN, with Löwdin's projections of the states", "program": "our DFT code", "known_error": "In our tests on 61 crystals, our DFT code and VASP agreed within 0.05 eV on a centre and 1 point on a share nine times in ten, but another choice of orbitals often changes a share by 10 to 60% of itself, and typically moves a centre by 0.1 eV, or by 0.3 for an early metal's d and 0.7 for a metal's p."}, "notes": ["Our DFT code projects the states on free atoms' orbitals, made orthogonal by Löwdin's method, and our own script averages over energy, so counts and shares are approximate.", "A shell's centre is the mean energy of the middle 80% of its filled states, over all its element's atoms, and its marks are the means around their 10% and 90% points. Its count includes its share of the bonds, so a formally empty shell has one too.", "What a shell has below the lowest energy that is counted, as in the 2s bands of N, O and F, is left out, so its count can be short.", "In our tests against measurement (in arXiv:1505.05245 and arXiv:2007.11150), r²SCAN put the d states of Zn and Cd 1.6 to 3.2 eV too high.", "Energies are from the Fermi level, and states are counted down to −12 eV, or −17 for Zn 3d. A shell may have gaps between its marks, so its centre is a mean and needn't be a level. Weight in a distant band can pull a mark far out, and the centre too.", "Densities of states are of both spins, and are converged to about 5%, except beside narrow peaks and in dips. Those at the Fermi level are averaged over about 0.1 eV, so beside a steep edge they take in its tail.", "The rest of the states lies in shells that aren't named, such as most elements' outer s, or in no orbital, as between the atoms. Most metals' empty p shells aren't projected on, so their neighbours' counts and shares take in part of that weight."], "values": {"filled_shells": {"Ti 3d": {"electrons_per_atom": 3.0, "centre_eV": -1.62, "lower_mark_eV": -6.3, "upper_mark_eV": -0.2}, "Zn 3d": {"electrons_per_atom": 9.9, "centre_eV": -7.52, "lower_mark_eV": -8.2, "upper_mark_eV": -6.9}, "O 2p": {"electrons_per_atom": 4.9, "centre_eV": -7.4, "lower_mark_eV": -8.2, "upper_mark_eV": -6.4}}, "states_at_the_fermi_level_per_eV_per_atom": 0.63, "mean_states_per_eV_per_atom_in_ranges_from_the_fermi_level": {"−1.5 to 0 eV": 0.67, "−0.3 to 0 eV": 0.8, "0 to 0.3 eV": 0.46, "0 to 1.5 eV": 0.49}, "shares_at_the_fermi_level_percent": {"Ti 3d": 82, "Zn 3d": 1, "O 2p": 1, "the rest": 15}, "states_at_the_fermi_level_per_eV_per_atom_of_its_element": {"Ti 3d": 1.2, "Zn 3d": 0.02, "O 2p": 0.052}}, "structure": {"origin_choice": 2, "cell": {"a": 11.398}, "sites": [["Ti", "48f", 0.4446, 0.125, 0.125], ["Zn", "16c", 0, 0, 0], ["Zn", "32e", 0.2093, 0.2093, 0.2093], ["O", "16d", 0.5, 0.5, 0.5]], "relaxed_in": "r²SCAN", "starting_structure": "a calculated one from the Alexandria database"}, "ground_state": {"method": "r²SCAN", "program": "our DFT code", "energy_above_hull_meV_per_atom": 0, "magnetic_order": "none"}, "notes_on_the_results": {"notes": ["Within 1.5 eV of the Fermi level the density of states, per eV and atom and averaged over about 0.1 eV, is highest (1.09) at −0.30 eV. It stays above half of that from −0.53 to +0.08 eV. Within 1.5 eV of the Fermi level it is lowest (0.32) at +1.15 eV."]}, "run_times": {"this_property": ["Our DFT code, r²SCAN single point with density of states (28 atoms, 6×6×6 k-mesh, 10×10×10 k-mesh for the density of states): 33 s on 16 vCPUs (AMD EPYC)."]}}